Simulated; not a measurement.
{"step": "CH3CHCHC* → CH3CCHC* + H*", "face": "Ru(10-11)", "about": "Part of a network of reactions for the thermal atomic layer deposition of Ru on itself. The slab was cut from the crystal at rev-vdW-DF2's lattice (a = 2.711, c = 4.276 Å), and is 6.5 Å thick, with its lowest 50% of atoms held. In rev-vdW-DF2 its surface energy is 10% above that of the lowest face that was tried, (0001). In rev-vdW-DF2's tests of this slab with Cl, CO and an adatom, a finer k-mesh than the energies' moved an energy of adsorption by up to 0.02 eV (1.0%), a wider cell (where the site was the same) by 0.008 eV (0.4%), and more held layers by 0.09 eV (4.8%), where the percentages are of those energies' mean size.", "method": "Plane-wave PAW DFT in our DFT code. rev-vdW-DF2 made the structures and vibrations, from starts that learned potentials proposed, and r²SCAN+rVV10, optB88-vdW and RPBE are single points on those structures. optB88-vdW is close kin to rev-vdW-DF2, so their agreement shows little, and RPBE has no dispersion, so it binds large fragments too weakly. A star marks what is adsorbed. Each fragment is alone in its cell on a clean face, where a film that grows is crowded and rough. Energies are electronic, with no zero-point energy unless they say so. The slab is Ru56, with its lowest 28 atoms held, in a cell of 0.93 nm² by 22.5 Å, with a dipole correction. Its k-mesh is 2×2 shifted for structures and 3×3 for energies, which are extrapolated from a Gaussian smearing of 0.2 eV. Each energy had a search for lower electronic states. rev-vdW-DF2's also tested for a magnet, and the other methods have spin only where it found one. Wavenumbers are with the slab held still, so by the reduced mass the stretch of a bond to one of its atoms is too low, by up to about half where that atom is much the lighter. Reactants and products are each at their lowest found, and apart, from runs that aren't among those timed here. Atoms count as bonded within 1.22 times the sum of their covalent radii plus 0.1 Å, and hollows of different stacking aren't told apart.", "search": "The learned potential PET-MAD began 18 scans and 40 guesses with the bonds half made, and refined the lowest, which it also tried at 24 other places. Another learned potential climbed from 32 copies of the lowest tops. DFT tried 4 of the lowest paths, and a lower one may exist. Moves between sites and conformers are taken to be faster than the step. One calculator jumped between all these structures, which is the likely cause of any warning on its trajectory's energy.", "known_errors": ["Against 15 barriers of small molecules on Ru, Rh, Ir and NiAl, derived from measurements (three are those of functionals that match molecular beams, one of them RPBE), the mean absolute error was 0.41 eV (46% of the mean size) in rev-vdW-DF2, 0.50 (55%) in r²SCAN+rVV10, 0.35 (39%) in optB88-vdW and 0.16 (18%) in RPBE. On average rev-vdW-DF2 put the 7 from the gas 0.56 eV (77%) too low, the 5 splittings on the surface 0.29 eV (31%) too low and the 3 recombinations 0.28 eV (22%) too high. In rev-vdW-DF2, 29 differences between them of over 0.2 eV (0.87 on average) were 58% off, and 86% had the right sign. So rev-vdW-DF2 missed our pass mark (0.2 eV and 25%, with differences under 50% off and 85% right in sign). RPBE met it. Trends between faces are barely tested. No measured case had a halogen, a precursor or a large ligand, or was on Mo or a silicide.", "A random 162 steps were searched again on PET-MAD alone, about three times as hard and from another seed. In rev-vdW-DF2 its top was over 0.1 eV lower (about 14% of a typical barrier) in 24, and that much higher in 11. Only 10 of the lower ones were converged saddles that lead to the products, and those were at most 0.5 eV lower.", "As a test of the program alone, VASP made r²SCAN+rVV10 single points on the same structures for 1099 steps of smaller fragments without spin. Its barriers differed from our DFT code's by a mean 0.004 eV (0.6% of their mean size), and by at most 0.03."], "outcome": "The top is a saddle that was converged on DFT's forces, with a negative curvature along its mode. DFT relaxations from its two sides gave the structures before and after it. Those could stop at 0.05 eV/Å, so either may be a shelf and no true minimum.", "top_above_the_reactants_eV": {"rev-vdW-DF2": 0.32, "r²SCAN+rVV10": 0.28, "optB88-vdW": 0.45, "RPBE": 0.56, "range": "0.28 eV, 70% of their mean size (0.17 eV without RPBE)"}, "reaction_energy_eV": {"rev-vdW-DF2": -0.37, "r²SCAN+rVV10": -0.48, "optB88-vdW": -0.24, "RPBE": -0.12, "range": "0.36 eV, 119% of their mean size (0.24 eV without RPBE)", "signs": "agree"}, "rates": {"about": "By transition-state theory, at kT/h over the highest in free energy of the top and the two sides, with no tunnelling, diffusion or count of equivalent paths. Where two fragments meet, a constant is per site, and is to be multiplied by both coverages. The adsorbate's atoms vibrate harmonically on a rigid slab, with imaginary modes and those under 50 cm⁻¹ raised to that, which understates the entropy of what is loosely bound.", "°C": [200, 300, 400], "forward": {"rev-vdW-DF2_zero_point_change_to_the_top_eV": -0.18, "rev-vdW-DF2_prefactor_over_the_top_at_300_°C_per_s": "4.8e+12", "log10_rate_constant_per_s": {"rev-vdW-DF2": [11.1, 11.4, 11.7], "r²SCAN+rVV10": [11.6, 11.8, 12.0], "optB88-vdW": [9.7, 10.3, 10.7], "RPBE": [8.5, 9.3, 9.9], "range": [3.1, 2.5, 2.1], "range_without_RPBE": [1.9, 1.5, 1.3]}}, "backward": {"rev-vdW-DF2_zero_point_change_to_the_top_eV": -0.02, "rev-vdW-DF2_prefactor_over_the_top_at_300_°C_per_s": "1.5e+13", "log10_rate_constant_per_s": {"rev-vdW-DF2": [5.9, 7.2, 8.2], "r²SCAN+rVV10": [5.2, 6.7, 7.7], "optB88-vdW": [5.9, 7.3, 8.2], "RPBE": [6.0, 7.3, 8.3], "range": [0.8, 0.6, 0.6], "range_without_RPBE": [0.7, 0.6, 0.5]}}}, "in_rev-vdW-DF2": {"apart": {"CH3CHCHC*": "C to 4 Ru; C to 1 Ru (×2)", "CH3CCHC*": "C to 4 Ru; C to 1 Ru; C to 2 Ru", "H*": "H to 3 Ru"}, "along_the_path": {"before": {"eV_against_the_top_on_the_structures_mesh": -0.3, "parting_C4–H5_Å": 1.13, "bonded": "C to 4 Ru; C to 1 Ru (×2)"}, "top": {"eV_against_the_top_on_the_structures_mesh": 0.0, "parting_C4–H5_Å": 1.54, "bonded": "C to 4 Ru; C to 1 Ru; C to 2 Ru; H to 1 Ru"}, "after": {"eV_against_the_top_on_the_structures_mesh": -0.6, "parting_C4–H5_Å": 2.78, "bonded": "C to 4 Ru; C to 1 Ru; C to 2 Ru; H to 2 Ru"}}, "at_the_top": {"bonds_to_the_slab_Å": {"C1–Ru(s)": [2.06, 2.11, 2.19, 2.29], "C2–Ru(s)": [2.23], "C4–Ru(s)": [2.12, 2.24], "H5–Ru(s)": [1.7]}, "own_bonds_Å": {"C1–C2": 1.44, "C2–H3": 1.1, "C2–C4": 1.45, "C4–C6": 1.51, "C6–H7": 1.12, "C6–H8": 1.1, "C6–H9": 1.1}, "bader_charge_e": -0.81, "bader_charges_e": {"C1": -0.57, "C2": -0.07, "H3": 0.05, "C4": -0.25, "H5": -0.04, "C6": 0.02, "H7": -0.01, "H8": 0.02, "H9": 0.04}, "work_function_eV": {"clean": 5.2, "with_it": 4.48}, "d_band_centre_of_the_bonded_atoms_when_clean_eV": -1.38, "largest_move_of_a_slab_atom_Å": 0.12, "wavenumbers_cm-1": "885i 108 123 179 249 264 328 413 457 485 539 606 828 911 988 1039 1142 1166 1297 1355 1370 1420 1719 2733 2942 2990 3000", "structure_Å": "C1 0.00 0.00 0.88; C2 0.75 0.76 1.84; H3 0.25 1.34 2.63; C4 2.18 0.93 1.68; H5 2.77 -0.49 1.59; C6 2.90 1.81 2.68; H7 3.59 2.56 2.22; H8 2.18 2.38 3.30; H9 3.54 1.21 3.33; Ru(s) 1.11 -1.30 -0.28; Ru(s) 1.14 1.51 -0.22; Ru(s) -1.50 -1.25 0.08; Ru(s) -1.53 1.46 0.02; Ru(s) 3.36 0.11 0.12"}}, "run_times": ["a search for a fragment's poses with the learned potential PET-MAD (65 atoms): 560 s on 16 vCPUs (Intel Xeon).", "a search for a step's saddles with the learned potential PET-MAD (65 atoms): 358 s on 16 vCPUs (AMD EPYC).", "rev-vdW-DF2 search for a saddle and its ends in our DFT code, with the learned potential PET-MAD choosing the steps, 2 runs (65 atoms): 325 to 488 s each on 16 vCPUs (AMD EPYC).", "rev-vdW-DF2 relaxation of a slab in our DFT code (56 atoms): 27 s on 16 vCPUs (AMD EPYC).", "rev-vdW-DF2 single point on a slab in our DFT code, with a search for lower electronic states, 3 runs (56 to 65 atoms): 19 to 291 s each on 16 vCPUs (AMD EPYC).", "r²SCAN+rVV10 single point on a slab in our DFT code, with a search for lower electronic states, 2 runs (56 to 65 atoms): 134 to 163 s each on 16 vCPUs (AMD EPYC, Intel Xeon).", "optB88-vdW single point on a slab in our DFT code, with a search for lower electronic states, 2 runs (56 to 65 atoms): 45 to 53 s each on 16 vCPUs (AMD EPYC, Intel Xeon).", "RPBE single point on a slab in our DFT code, with a search for lower electronic states, 2 runs (56 to 65 atoms): 46 to 65 s each on 16 vCPUs (Intel Xeon).", "searches for saddles and their ends with a learned potential, and not DFT (65 atoms): 22 s on one shared H100.", "rev-vdW-DF2 force constants of an adsorbate by finite differences in our DFT code, 2 runs (65 atoms): 245 to 251 s each on 16 vCPUs (AMD EPYC)."]}